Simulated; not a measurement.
{"formula": "AgPbCuO4", "space_group": "Imma", "property": "band gap", "method": {"name": "HSE06, without phonons or spin–orbit coupling, but for the values that name the coupling", "program": "dft", "known_error": "In our one test on a compound with trivalent Cu, Ag or Au, the mixed-valent AgO, HSE06's gap was a few tenths of an eV narrower than the measured one, though it often overstates other metals' gaps between d levels."}, "notes": ["If this gap lies between the filled and the empty d levels of Ag and Cu, HSE06 may overstate it, since in pyrite it sets such levels over 1 eV farther apart than GW does (Zhang and Jiang, 2021, Front. Chem. 9, 747972).", "HSE06's band edges were sought on its k-mesh, at points where the ground state's bands lie at or near their edges, and where its own levels pointed to a narrower gap. So a place that symmetry doesn't fix is usually taken from those bands, and is only rough.", "The change that spin–orbit coupling makes to the gap is from HSE06 made self-consistent with it.", "Coordinates of k are in the reciprocal axes of the conventional cell.", "The remaining notes are on the crystal's structure and ground state.", "r²SCAN binds monovalent Cu in oxides too weakly against divalent Cu and the metal, by about 0.1 eV for each Cu atom in our test against measurement. So it makes Cu₂O unstable against CuO and Cu, though the real one is stable."], "values": {"band_gap_eV": 0.85, "gap_type": "indirect", "valence_top_at": "near k = (0, 0.02, 0.56)", "conduction_bottom_at": "zone-boundary point k = (0.5, 0.5, 0.5)", "least_direct_gap_eV": 1.32, "least_direct_gap_at": "zone-boundary point k = (0, 0.5, 0.5)", "band_gap_with_spin_orbit_eV": 0.84, "least_direct_gap_with_spin_orbit_eV": 1.33}, "structure": {"cell": {"a": 5.647, "b": 6.545, "c": 10.159}, "sites": [["Ag", "4e", 0, 0.25, 0.6857], ["Pb", "4a", 0, 0, 0], ["Cu", "4c", 0.25, 0.25, 0.25], ["O", "8h", 0, 0.0644, 0.2284], ["O", "8i", 0.2452, 0.25, 0.9887]], "relaxed_in": "r²SCAN", "starting_structure": "a calculated one from the Alexandria database"}, "ground_state": {"method": "r²SCAN", "program": "dft", "energy_above_hull_meV_per_atom": 91, "band_gap_eV": 0.16, "band_gap_with_spin_orbit_eV": 0.16, "magnetic_order": "none"}, "notes_on_the_results": {"notes": ["The coupling changes the ground state's gap by at most a third, and on average narrows its direct gaps by under a third of the least one, so the bands are taken not to be inverted by it.", "In hindsight, the test on AgO probably shows no error of HSE06's."]}, "run_times": {"this_property": ["HSE06 single point with band energies (14 atoms, 75 k-points, bands at 8 k-points): 42 s on 16 vCPUs (Intel Xeon).", "HSE06 single point (14 atoms, 75 k-points): 30 s on 16 vCPUs (Intel Xeon).", "HSE06+SOC single point with band energies (14 atoms, 75 k-points, bands at 4 k-points): 79 s on 32 vCPUs (AMD EPYC).", "Together these used 61 vCPU-minutes."]}}